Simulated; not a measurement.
{"formula": "CaLa2Se4", "space_group": "I-42d", "property": "surface energy and band edges", "of": {"face": "(1 1 2)", "terminations": ["Se, with Se at 0.55 Å and La at 1.02 Å beneath it as cut", "Se, with Ca at 1.06 Å beneath it as cut"]}, "method": {"name": "r²SCAN+rVV10 on a slab", "program": "dft"}, "notes": ["The cut breaks 12.1 La–Se (3.03 to 3.26 Å) and 8.1 Ca–Se (2.99 to 3.25 Å) bonds per nm², for the two new faces together.", "The slab's two sides differ, so its energy and stress are their means, and any pair of numbers is in the order of the terminations.", "The slab is bare and stoichiometric. A learned potential (PET-OMat) chose its cut.", "The remaining notes are on the crystal's structure and ground state.", "The gap in r²SCAN+rVV10 is typically 20 to 30% too narrow, by our tests."], "caution": "Some of these results are doubtful; see the notes after them.", "values": {"mean_surface_energy_J_per_m2": null, "ionisation_energy_eV": null, "electron_affinity_eV": null}, "structure": {"cell": {"a": 8.986, "c": 9.066}, "sites": [["Ca", "4a", 0, 0, 0], ["La", "8d", 0.3713, 0.25, 0.125], ["Se", "16e", 0.073, 0.18, 0.3025]], "relaxed_in": "r²SCAN+rVV10", "starting_structure": "a calculated one, made by putting other elements into a structure from the Materials Project or the Crystallography Open Database and relaxing it with the learned potential PET-OMat", "slab": {"atoms": 70, "thickness_A": 18.5, "surface_cell": {"a": 7.81, "b": 12.71, "gamma": 90.0}}}, "ground_state": {"method": "r²SCAN+rVV10", "program": "dft", "energy_above_hull_meV_per_atom": 6, "magnetic_order": "none"}, "notes_on_the_results": {"notes": ["As cut, the slab has an electric field inside, from a polar cut or from charge that passes between its sides, and it wasn't relaxed. Another termination of this face needn't have one. Such a field tilts a slab's levels, and makes its energy depend on its thickness. So its figures are unreliable, and none is given as a value."], "on_the_method": {"known_error": "None applies, since it gives no value."}}, "run_times": {"this_property": ["The learned potential PET-OMat, first guess at the structure, which DFT may not use (14 atoms): 9 s on 4 vCPUs (Intel Xeon).", "The learned potential PET-OMat, screening and relaxations of candidate slabs, 4 runs (at most 128 atoms): from 47 s (1 face) to 3.8 min (12 faces) on 16 vCPUs (Intel Xeon), summing to 6.7 min.", "r²SCAN+rVV10 single point, 33 runs: from 12 s (42 atoms, 4 k-points, cell with vacuum) to 10 min (84 atoms, 28 k-points, cell with vacuum) on 16 vCPUs, summing to 55 min.", "r²SCAN+rVV10 single point, 4 runs (14 atoms): from 22 s (54 k-points) to 48 s (42 k-points) on 4 vCPUs (Intel Xeon), summing to 2.1 min.", "r²SCAN+rVV10 single point (140 atoms, 28 k-points, cell with vacuum): 19 min on 32 vCPUs (Intel Xeon).", "r²SCAN+rVV10 relaxation in a fixed cell, 10 runs (cell with vacuum): from 27 s (42 atoms, 4 k-points, 5 steps) to 2.2 min (140 atoms, 2 k-points, 6 steps) on 16 vCPUs, summing to 10 min.", "r²SCAN+rVV10 single point with band energies, 5 runs (cell with vacuum): from 2.2 min (70 atoms, 9 k-points, bands at 14 k-points) to 13 min (140 atoms, 6 k-points, bands at 17 k-points) on 16 vCPUs (AMD EPYC), summing to 25 min.", "r²SCAN+rVV10 single point with band energies (14 atoms, 3×3×3 k-mesh, bands at 1 k-point): 18 s on 4 vCPUs (Intel Xeon).", "HSE06 single point with band energies (14 atoms, 3×3×3 k-mesh, bands at 1 k-point): 22 s on 16 vCPUs (Intel Xeon).", "HSE06 single point, 5 runs (cell with vacuum): from 86 s (42 atoms, 4 k-points) to 5.0 min (84 atoms, 2 k-points) on 16 vCPUs (AMD EPYC), summing to 12 min.", "Together these used 39 vCPU-hours.", "These runs were for 9 cuts of its faces together."]}}